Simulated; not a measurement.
{"formula": "Ti3V2O9", "space_group": "C2/c", "property": "surface energy and band edges", "of": {"face": "(1 1 -4)", "termination": "Ti2O9, with Ti2V4 at 0.25 Å beneath it as cut"}, "method": {"name": "r²SCAN+U (U = 1.4 eV on Ti and 1 eV on V) on a slab", "program": "dft"}, "notes": ["The cut breaks 10.2 Ti–O (1.90 to 2.06 Å) and 6.8 V–O (2.00 to 2.14 Å) bonds per nm², for the two new faces together.", "In the slab, the orbitals that have a U started from the crystal's own filling. The free atoms were slightly shaken. The outer ions' other fillings weren't searched, and one may lie lower.", "The slab is bare and stoichiometric. A learned potential (PET-OMat) chose its cut and starting positions, from which r²SCAN+U relaxed it.", "The remaining notes are on the crystal's structure and ground state.", "In our tests on oxides, the gap in r²SCAN with a U missed measured ones by 0.5 eV on average, and was about as often too wide as too narrow.", "r²SCAN+U can choose the wrong magnetic order, or give one to a crystal that really has none."], "caution": "Some of these results are doubtful; see the notes after them.", "structure": {"cell": {"a": 16.96, "b": 5.032, "c": 7.075, "beta": 105.66}, "sites": [["Ti", "4a", 0, 0, 0], ["Ti", "8f", 0.2156, 0.0027, 0.076], ["V", "8f", 0.0749, 0.5004, 0.3953], ["O", "4e", 0, 0.8206, 0.25], ["O", "8f", 0.0442, 0.3402, 0.1261], ["O", "8f", 0.1082, 0.1436, 0.521], ["O", "8f", 0.1767, 0.33, 0.9332], ["O", "8f", 0.2263, 0.1734, 0.3209]], "relaxed_in": "r²SCAN+U (U = 1.4 eV on Ti and 1 eV on V)", "starting_structure": "a calculated one from the Open Quantum Materials Database", "slab": {"atoms": 196, "thickness_A": 11.5, "surface_cell": {"a": 8.85, "b": 19.99, "gamma": 93.7}}}, "values": {"surface_energy_J_per_m2": null, "ionisation_energy_eV": null, "electron_affinity_eV": null}, "ground_state": {"method": "r²SCAN+U", "program": "dft", "energy_above_hull_meV_per_atom": 14, "magnetic_order": "antiferromagnetic"}, "notes_on_the_results": {"notes": ["The slab, or the cell that it's set against, may not have kept the crystal's state of spins and orbitals. So its figures are unreliable, and none is given as a value."], "on_the_method": {"known_error": "None applies, since it gives no value."}}, "run_times": {"this_property": ["The learned potential PET-OMat, first guess at the structure, which DFT may not use (28 atoms): 11 s on 4 vCPUs (AMD EPYC).", "The learned potential PET-OMat, screening and relaxations of candidate slabs, 5 runs: from 1.8 min (at most 96 atoms, 1 face) to 12 min (at most 200 atoms, 7 faces) on 16 vCPUs (AMD EPYC), summing to 28 min.", "r²SCAN+U relaxation in a fixed cell, 10 runs (spin-polarised): from 53 s (28 atoms, 36 k-points, 6 steps) to 11 min (196 atoms, 2 k-points, cell with vacuum, 9 steps) on 16 vCPUs, summing to 38 min.", "r²SCAN+U relaxation in a fixed cell (308 atoms, 2 k-points, spin-polarised, cell with vacuum, 9 steps): 12 min on 32 vCPUs (AMD EPYC).", "r²SCAN+U single point, 22 runs (spin-polarised): from 19 s (28 atoms, 36 k-points) to 34 min (84 atoms, 77 k-points, cell with vacuum) on 16 vCPUs (AMD EPYC), summing to 2.0 h.", "r²SCAN+U single point (308 atoms, 6 k-points, spin-polarised, cell with vacuum): 10 min on 32 vCPUs (AMD EPYC).", "r²SCAN+U single point with band energies, 3 runs (spin-polarised): from 13 s (28 atoms, 36 k-points, bands at 1 k-point) to 4.3 min (84 atoms, 24 k-points, bands at 29 k-points, cell with vacuum) on 16 vCPUs (AMD EPYC), summing to 8.3 min.", "r²SCAN+U single point with band energies (308 atoms, 6 k-points, bands at 11 k-points, spin-polarised, cell with vacuum): 25 min on 32 vCPUs (AMD EPYC).", "HSE06 single point with band energies (28 atoms, 36 k-points, bands at 3 k-points, spin-polarised): 2.8 min on 16 vCPUs (AMD EPYC).", "HSE06 single point, unfinished (56 atoms, 12 k-points, spin-polarised, cell with vacuum): 20 h on 16 vCPUs (AMD EPYC).", "HSE06 single point (56 atoms, 8 k-points, spin-polarised, cell with vacuum): 1.9 h on 16 vCPUs (AMD EPYC).", "HSE06 single point, out of memory (196 atoms, 2 k-points, spin-polarised, cell with vacuum): 27 s on 16 vCPUs (AMD EPYC).", "Together these used 429 vCPU-hours.", "These runs were for 6 cuts of its faces together."]}}